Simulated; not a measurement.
{"material": "amorphous As₁₂Te₈₈", "family": "selector and phase-change alloys", "design": {"base": "Te", "second": "As", "second_percent": 12, "third": null, "third_percent": 0, "fourth": null, "fourth_percent": 0}, "nominal_atomic_percent": {"As": 12.0, "Te": 88.0}, "method": "One cell of this glass, which learned potentials quenched from the melt and DFT then relaxed. One cell's values scatter about the glass's. The melts were cooled under a load, which was chosen to bring six trial glasses near their measured densities. So fast a quench leaves more disorder than a real glass has, and the composition may really crystallise or unmix. VASP then calculated the cells in r²SCAN+rVV10 at one k-point, without spin. A cell counts as relaxed if no force is over 0.15 eV/Å. A learned potential proposes how the ions follow a strain or a field, and directions in which it slides are pinned. That can leave one cell's modulus a fifth too high. The moduli are Voigt's averages, an upper bound. Neighbours are counted within 0.4 Å of the sum of their covalent radii but not across four-membered rings, and their means are over the atoms. The mean bond length averages each kind of bond's median. The formation energy is from the elements' crystals and molecules, whose runs had their own cutoff and k-meshes, with no correction. The electrons' responses are plain r²SCAN's. The spectrum is of independent electrons on a finer mesh, with the empty bands raised by HSE06's shift. Tauc's line is fitted where α is 100,000 to 400,000 per cm. The index is at 1550 nm, from that spectrum alone. The index leaves out the defects' absorption, below the Tauc gap or under 0.25 eV in r²SCAN. A nearly gapless cell's index can be a fifth from the others'.", "check_against_measurements": {"summary": "Against measurements on chalcogenide films and glasses, this method's mean error, and its root-mean-square error in a change, were: density 3% low and 4% (32 cases, and 1 with no value); Young's modulus 14% low and 20% (32 cases); index 7% high and 11% (18 cases); dielectric constant κ 4% high and 24% (8 cases, and 2 with no value); Tauc gap 22% low and 29% (27 cases). Over amorphous materials of all sorts, they were 1% high and 2% for 50 bond lengths, and 1% high and 13% for 53 coordination numbers. Between like materials the Tauc gap did no better than predicting no change. There were too few cases to judge dielectric constant κ. No formation energy or thermal conductivity was compared.", "properties": {"density": {"bar": "met", "least_change_taken_as_resolved": "10%"}, "Young's modulus": {"bar": "missed, with an error in a change of 20%, against a bar of 13% and 44% for predicting no change", "least_change_taken_as_resolved": "22%"}, "refractive index": {"bar": "missed, with an error in a change of 11%, against a bar of 3.5% and 22% for predicting no change", "least_change_taken_as_resolved": "13%"}, "mean bond length": {"bar": "missed, with an error in a change of 2.7% among films, against a bar of 2% and 22% for predicting no change", "least_change_taken_as_resolved": "4%"}, "mean coordination number": {"bar": "missed, with an error in a change of 13% (15% among films), against a bar of 10% and 69% for predicting no change", "least_change_taken_as_resolved": "17%"}}, "failed": {"Tauc gap, between like materials": "an error in a change of 29%, against a bar of 9% and 24% for predicting no change"}}, "atoms_in_the_cell": {"As": 12, "Te": 88}, "density_g_per_cm3": 5.671, "youngs_modulus_gpa": 19.832, "mean_coordination": 2.34, "mean_bond_length_angstrom": 2.795, "formation_energy_ev_per_atom": 0.122, "bulk_modulus_gpa": 16.566, "shear_modulus_gpa": 7.625, "failures": [], "structure_from_the_learned_potential": {"cubic_cell_side_angstrom": 15.037, "positions_angstrom": {"As": [[3.771, 0.411, 6.759], [0.933, 12.458, 6.192], [5.227, 0.391, 12.011], [12.749, 1.146, 1.51], [13.165, 14.746, 11.853], [9.014, 4.214, 7.627], [14.25, 10.739, 6.659], [11.784, 2.966, 9.955], [9.79, 4.405, 0.467], [10.064, 6.431, 8.129], [1.818, 11.249, 4.206], [2.317, 5.102, 9.881]], "Te": [[0.619, 13.192, 1.172], [14.341, 2.572, 9.517], [2.268, 5.185, 4.268], [4.132, 0.918, 3.081], [13.116, 8.948, 11.613], [1.333, 6.929, 14.204], [4.169, 4.795, 11.87], [12.586, 14.683, 3.693], [11.577, 9.569, 9.173], [3.705, 3.518, 2.271], [5.237, 7.25, 0.744], [10.113, 6.199, 12.043], [5.91, 5.602, 9.238], [1.759, 11.348, 12.282], [9.641, 14.918, 14.21], [7.653, 8.141, 5.956], [10.274, 6.336, 2.511], [0.556, 3.106, 12.045], [7.922, 8.152, 10.302], [9.691, 2.693, 13.203], [0.394, 8.705, 10.104], [4.677, 12.995, 7.273], [7.459, 0.656, 8.042], [5.248, 4.039, 7.002], [4.798, 10.8, 10.592], [6.012, 14.317, 0.597], [1.4, 10.491, 1.286], [3.023, 9.064, 4.925], [9.354, 1.958, 3.896], [2.582, 7.446, 1.707], [2.012, 3.439, 6.394], [7.485, 11.561, 1.167], [10.234, 10.167, 6.492], [4.591, 1.78, 8.849], [13.977, 10.427, 4.062], [8.018, 3.848, 10.033], [14.719, 13.458, 10.082], [15.021, 9.96, 13.911], [10.206, 11.613, 10.437], [0.804, 7.399, 5.916], [4.177, 8.318, 11.644], [3.874, 12.351, 1.119], [2.962, 14.722, 10.887], [0.345, 1.503, 1.637], [14.105, 4.994, 1.349], [11.955, 5.814, 9.858], [12.379, 12.621, 6.788], [8.625, 8.568, 1.906], [4.228, 12.639, 3.944], [2.41, 11.704, 8.184], [12.646, 12.426, 13.0], [11.149, 2.754, 7.356], [6.39, 4.659, 3.301], [6.343, 9.603, 8.483], [5.318, 6.6, 5.377], [7.768, 2.736, 1.501], [12.916, 13.048, 0.692], [6.408, 3.628, 14.007], [13.921, 14.776, 7.781], [3.182, 7.332, 8.806], [14.25, 7.642, 3.295], [11.17, 15.011, 10.125], [8.778, 14.414, 11.578], [12.14, 3.531, 2.717], [5.407, 9.338, 14.041], [0.484, 0.397, 4.193], [0.261, 6.027, 11.209], [9.767, 11.98, 14.67], [10.855, 9.98, 2.793], [11.689, 6.767, 6.062], [8.491, 12.272, 7.086], [14.474, 2.742, 5.516], [13.9, 5.424, 7.037], [8.039, 6.042, 14.286], [6.007, 0.888, 5.431], [1.68, 13.982, 13.3], [6.082, 10.291, 4.654], [9.774, 14.74, 6.703], [8.929, 5.055, 4.562], [12.585, 8.702, 1.026], [2.459, 4.345, 14.061], [8.085, 12.177, 4.004], [6.058, 13.112, 13.019], [9.888, 14.574, 2.538], [12.485, 2.982, 13.224], [12.276, 5.697, 14.114], [8.574, 10.105, 12.178], [4.344, 1.349, 14.313]]}}, "structure_relaxed_by_dft": {"cubic_cell_side_angstrom": 15.256, "positions_angstrom": {"As": [[3.912, 0.331, 6.802], [1.068, 12.809, 6.165], [5.245, 0.41, 12.268], [12.831, 1.612, 1.598], [13.286, 14.849, 12.085], [9.251, 4.268, 7.571], [14.548, 11.15, 6.671], [11.928, 2.916, 10.054], [9.948, 4.517, 0.407], [10.281, 6.467, 8.212], [1.965, 11.402, 4.312], [2.323, 5.185, 10.103]], "Te": [[0.547, 13.355, 1.152], [14.52, 2.592, 9.654], [2.322, 5.136, 4.367], [4.187, 0.843, 3.202], [13.368, 9.035, 11.812], [1.471, 6.922, 14.428], [4.231, 4.828, 12.029], [12.73, 15.182, 3.672], [11.697, 9.81, 9.124], [3.656, 3.423, 2.343], [5.381, 7.48, 0.942], [10.124, 6.027, 12.056], [6.141, 5.586, 9.307], [1.777, 11.194, 12.559], [9.702, 0.184, 14.417], [7.5, 8.094, 5.992], [10.71, 6.556, 2.457], [0.452, 3.119, 12.184], [8.072, 8.223, 10.401], [9.707, 2.802, 13.353], [0.412, 8.722, 10.243], [4.789, 13.144, 7.459], [7.522, 0.512, 8.144], [5.198, 4.064, 7.111], [4.783, 10.868, 10.801], [5.983, 14.486, 0.703], [1.344, 10.644, 1.379], [3.221, 9.24, 5.179], [9.33, 2.123, 4.008], [2.714, 7.623, 1.723], [2.123, 3.423, 6.529], [7.354, 11.738, 1.177], [10.248, 10.229, 6.668], [4.549, 1.738, 8.92], [13.826, 10.582, 4.219], [8.139, 3.735, 9.902], [14.902, 13.673, 10.313], [15.091, 9.827, 14.09], [10.352, 11.717, 10.629], [0.98, 7.577, 6.242], [4.107, 8.408, 11.949], [3.737, 12.392, 1.057], [3.034, 14.842, 11.106], [0.221, 1.781, 1.487], [14.373, 5.383, 1.198], [12.108, 5.79, 9.977], [12.655, 12.992, 6.651], [9.305, 9.019, 2.597], [4.245, 12.685, 3.892], [2.404, 11.993, 8.242], [12.687, 12.578, 13.304], [11.37, 2.753, 7.398], [6.378, 4.751, 3.307], [6.471, 9.85, 8.809], [5.102, 6.635, 5.465], [7.786, 2.896, 1.565], [13.039, 13.577, 0.639], [6.44, 3.767, 14.29], [14.134, 14.985, 7.985], [3.166, 7.445, 9.105], [14.759, 7.947, 3.838], [11.353, 15.077, 10.29], [8.99, 14.547, 11.862], [12.56, 3.952, 2.924], [5.688, 9.362, 14.228], [0.501, 0.502, 3.984], [0.257, 6.083, 11.48], [9.701, 12.079, 14.9], [11.303, 10.654, 1.615], [11.977, 6.798, 6.194], [8.66, 12.499, 7.137], [14.812, 2.57, 5.632], [14.205, 5.519, 7.224], [8.174, 6.124, 14.596], [6.152, 0.842, 5.478], [1.703, 13.896, 13.415], [6.191, 10.363, 4.637], [9.979, 15.079, 6.997], [8.931, 5.428, 4.461], [13.079, 8.043, 0.996], [2.578, 4.35, 14.244], [8.213, 12.331, 4.179], [6.201, 13.42, 13.341], [9.99, 14.982, 2.729], [12.596, 2.93, 13.204], [12.276, 5.662, 13.982], [8.814, 10.05, 12.359], [4.372, 1.345, 14.563]]}}, "run_times": ["melt and quench on a learned NEP in LAMMPS, and an anneal on PET-MAD-S 1.6, 6 runs (100 atoms): 1,246 to 1,513 s each on 4 vCPUs (AMD EPYC).", "r²SCAN+rVV10 relaxation in VASP, 6 runs (100 atoms): 1,798 to 3,298 s each on 16 vCPUs (AMD EPYC, Intel Xeon).", "a step, with no result, 4 runs: 61 to 174 s each on 16 vCPUs (AMD EPYC, Intel Xeon).", "r²SCAN+rVV10 elastic constants in VASP, 6 runs (100 atoms): 1,290 to 3,138 s each on 16 vCPUs (AMD EPYC, Intel Xeon).", "HSE06 levels in VASP, 4 runs (100 atoms): 205 to 348 s each on 16 vCPUs (AMD EPYC, Intel Xeon).", "r²SCAN optical spectrum in VASP, 4 runs (100 atoms): 816 to 2,678 s each on 16 vCPUs (AMD EPYC)."]}